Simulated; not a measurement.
{"formula": "LaNb2Ge2", "space_group": "I4/mmm", "property": "Bader charges", "method": {"name": "r²SCAN, with Bader's analysis of the density", "program": "our DFT code", "known_error": "In our tests on over 100 crystals, our DFT code's and VASP's mean charges of an element differed by 0.01 e in the median, and by about 0.3 e at most, in perchlorates, where our DFT code's match a calculation with all the electrons."}, "notes": ["A Bader charge is not an oxidation state: in a salt it's usually smaller, and in an alloy it also counts how the atoms share the space.", "Our own script averages the atoms' charges, and gives any maximum of the density on a bond between two like atoms of a non-metal or metalloid to those atoms.", "Electrons between the atoms, as in an electride, count as an atom's unless the density has a maximum there."], "values": {"mean_charges_e": {"La": 1.49, "Nb": 0.54, "Ge": -1.29}, "mean_basin_volumes_Å3": {"La": 21.7, "Nb": 18.3, "Ge": 23.1}}, "structure": {"cell": {"a": 4.136, "c": 12.221}, "sites": [["La", "2a", 0, 0, 0], ["Nb", "4d", 0, 0.5, 0.25], ["Ge", "4e", 0, 0, 0.3925]], "relaxed_in": "r²SCAN", "starting_structure": "a calculated one from the Alexandria database"}, "ground_state": {"method": "r²SCAN", "program": "our DFT code", "energy_above_hull_meV_per_atom": 23, "magnetic_order": "none"}, "run_times": {"this_property": ["Our DFT code, r²SCAN single point with Bader charges (5 atoms, 800 k-points): 12 s on 4 vCPUs (AMD EPYC)."]}}